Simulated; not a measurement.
{"formula": "GaSnTe", "space_group": "R-3m", "property": "band gap", "method": {"name": "HSE06, without phonons or spin–orbit coupling, but for the values that name the coupling", "program": "dft", "known_error": "In our tests HSE06 closed several narrow gaps, of up to 0.3 eV, and an optical one of 0.75 eV. A zero can also be false where the real crystal has a lower symmetry."}, "notes": ["The calculation keeps the crystal's symmetry, so it could miss a gap that needs orbitals or charges to order, or atoms to pair."], "caution": "The crystal's structure or ground state is in some doubt; see the notes after the results.", "values": {"band_gap_eV": 0.0, "band_gap_with_spin_orbit_eV": 0.0}, "structure": {"cell": {"a": 4.298, "c": 36.19}, "sites": [["Ga", "6c", 0, 0, 0.2459], ["Sn", "6c", 0, 0, 0.3179], ["Te", "6c", 0, 0, 0.1193]], "relaxed_in": "r²SCAN+rVV10", "starting_structure": "a calculated one from the Alexandria database"}, "ground_state": {"method": "r²SCAN+rVV10", "program": "dft", "energy_above_hull_meV_per_atom": 78, "band_gap_eV": 0.0, "band_gap_with_spin_orbit_eV": 0.0, "magnetic_order": "none"}, "notes_on_the_results": {"notes": ["The bands touch, cross or nearly do, so any gap is under 0.05 eV.", "The band edges aren't followed once the gap has closed, so how far the bands overlap or have crossed is unknown.", "When HSE06 is made self-consistent with spin–orbit coupling, any gap is still under 0.05 eV.", "The remaining notes are on the crystal's structure and ground state.", "The ground state's bands, in r²SCAN+rVV10, touch or overlap only slightly, and that functional can close a real gap."]}, "run_times": {"this_property": ["HSE06 single point with band energies (6 atoms, 100 k-points, bands at 3 k-points): 29 s on 16 vCPUs (AMD EPYC).", "HSE06+SOC single point with band energies (6 atoms, 100 k-points, bands at 2 k-points): 3.5 min on 16 vCPUs (AMD EPYC).", "Together these used 63 vCPU-minutes."]}}